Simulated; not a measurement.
{"material": "amorphous Ge₂₆In₈Te₃₅Se₃₁", "family": "infrared chalcogenide glasses", "design": {"base": "Te", "second": "Se", "second_percent": 31, "third": "Ge", "third_percent": 26, "fourth": "In", "fourth_percent": 8}, "nominal_atomic_percent": {"Ge": 26.0, "In": 8.0, "Se": 31.0, "Te": 35.0}, "method": "One cell of this glass, which learned potentials quenched from the melt and DFT then relaxed. One cell's values scatter about the glass's. The melts were cooled under a load, which was chosen to bring six trial glasses near their measured densities. So fast a quench leaves more disorder than a real glass has, and the composition may really crystallise or unmix. VASP then calculated the cells in r²SCAN+rVV10 at one k-point, without spin. A cell counts as relaxed if no force is over 0.15 eV/Å. A learned potential proposes how the ions follow a strain or a field, and directions in which it slides are pinned. That can leave one cell's modulus a fifth too high. The moduli are Voigt's averages, an upper bound. Neighbours are counted within 0.4 Å of the sum of their covalent radii but not across four-membered rings, and their means are over the atoms. The mean bond length averages each kind of bond's median. The formation energy is from the elements' crystals and molecules, whose runs had their own cutoff and k-meshes, with no correction. The electrons' responses are plain r²SCAN's. The spectrum is of independent electrons on a finer mesh, with the empty bands raised by HSE06's shift. Tauc's line is fitted where α is 100,000 to 400,000 per cm. The index is at 1550 nm, from that spectrum alone. The index leaves out the defects' absorption, below the Tauc gap or under 0.25 eV in r²SCAN. A nearly gapless cell's index can be a fifth from the others'.", "check_against_measurements": {"summary": "Against measurements on chalcogenide films and glasses, this method's mean error, and its root-mean-square error in a change, were: density 3% low and 4% (32 cases, and 1 with no value); Young's modulus 14% low and 20% (32 cases); index 7% high and 11% (18 cases); dielectric constant κ 4% high and 24% (8 cases, and 2 with no value); Tauc gap 22% low and 29% (27 cases). Over amorphous materials of all sorts, they were 1% high and 2% for 50 bond lengths, and 1% high and 13% for 53 coordination numbers. Between like materials the Tauc gap did no better than predicting no change. There were too few cases to judge dielectric constant κ. No formation energy or thermal conductivity was compared.", "properties": {"density": {"bar": "met", "least_change_taken_as_resolved": "10%"}, "Young's modulus": {"bar": "missed, with an error in a change of 20%, against a bar of 13% and 44% for predicting no change", "least_change_taken_as_resolved": "22%"}, "refractive index": {"bar": "missed, with an error in a change of 11%, against a bar of 3.5% and 22% for predicting no change", "least_change_taken_as_resolved": "13%"}, "mean bond length": {"bar": "missed, with an error in a change of 2.7% among films, against a bar of 2% and 22% for predicting no change", "least_change_taken_as_resolved": "4%"}, "mean coordination number": {"bar": "missed, with an error in a change of 13% (15% among films), against a bar of 10% and 69% for predicting no change", "least_change_taken_as_resolved": "17%"}}, "failed": {"Tauc gap, between like materials": "an error in a change of 29%, against a bar of 9% and 24% for predicting no change"}}, "atoms_in_the_cell": {"Ge": 26, "In": 8, "Se": 31, "Te": 35}, "density_g_per_cm3": 5.016, "youngs_modulus_gpa": 19.024, "mean_coordination": 2.84, "mean_bond_length_angstrom": 2.589, "formation_energy_ev_per_atom": -0.133, "bulk_modulus_gpa": 15.931, "shear_modulus_gpa": 7.312, "failures": [], "structure_from_the_learned_potential": {"cubic_cell_side_angstrom": 14.647, "positions_angstrom": {"Ge": [[11.254, 5.52, 13.228], [7.464, 6.344, 13.743], [13.833, 2.698, 11.49], [3.581, 8.74, 4.747], [7.066, 8.123, 2.75], [10.939, 7.973, 6.171], [7.189, 8.579, 6.19], [9.612, 14.014, 2.489], [3.699, 6.011, 1.327], [12.329, 0.789, 9.035], [2.101, 1.753, 9.123], [1.601, 7.975, 13.538], [5.859, 11.535, 12.025], [8.377, 2.256, 11.593], [4.638, 9.295, 8.614], [3.84, 12.452, 4.23], [4.378, 1.176, 5.036], [13.795, 13.919, 2.767], [4.539, 12.773, 0.681], [6.501, 13.631, 2.041], [3.777, 13.569, 8.336], [8.564, 8.767, 9.393], [5.504, 2.189, 7.719], [12.682, 9.045, 8.756], [9.955, 5.96, 2.203], [10.082, 1.788, 8.932]], "In": [[8.668, 13.731, 13.532], [14.115, 10.477, 1.184], [14.513, 5.103, 0.185], [12.284, 2.403, 2.85], [5.738, 5.022, 10.021], [2.471, 4.745, 12.027], [2.289, 2.166, 2.147], [11.174, 0.055, 5.898]], "Se": [[8.237, 0.568, 9.874], [9.907, 3.654, 10.43], [4.624, 1.039, 9.612], [7.859, 0.978, 2.429], [8.481, 12.307, 1.148], [13.494, 0.809, 4.628], [12.749, 3.451, 13.523], [9.502, 1.48, 13.557], [6.388, 0.654, 6.157], [1.106, 9.815, 12.177], [6.191, 12.561, 4.144], [2.798, 12.05, 2.145], [0.325, 6.266, 12.403], [3.469, 10.828, 5.914], [4.738, 1.571, 2.735], [5.108, 10.755, 14.165], [2.631, 14.241, 5.225], [1.503, 14.011, 9.047], [12.269, 13.408, 7.882], [2.367, 4.007, 0.204], [9.997, 12.882, 4.484], [3.601, 2.945, 6.423], [9.266, 4.636, 14.08], [3.189, 5.018, 9.561], [12.663, 6.983, 7.538], [9.843, 2.177, 6.631], [6.99, 3.943, 8.052], [1.498, 2.229, 11.823], [12.987, 0.49, 11.28], [10.996, 6.5, 11.066], [8.117, 9.582, 4.283]], "Te": [[9.874, 3.394, 3.43], [0.698, 0.289, 0.797], [13.899, 4.72, 2.979], [1.455, 3.755, 4.274], [1.082, 7.919, 4.866], [14.14, 11.596, 3.757], [11.564, 10.624, 0.05], [9.979, 12.397, 11.413], [13.356, 4.389, 9.551], [3.592, 14.625, 13.799], [6.234, 4.791, 1.038], [8.477, 8.384, 0.643], [4.633, 8.926, 2.355], [4.038, 6.992, 13.442], [6.111, 14.134, 12.367], [12.685, 12.096, 12.654], [12.303, 6.988, 0.369], [7.26, 5.629, 3.517], [4.983, 7.152, 6.263], [6.09, 3.362, 12.282], [6.164, 7.805, 10.441], [1.077, 8.14, 1.413], [0.931, 11.862, 13.748], [8.786, 6.659, 6.926], [11.779, 0.03, 1.127], [12.046, 8.867, 11.336], [10.961, 10.35, 7.272], [1.726, 8.016, 9.193], [8.291, 10.218, 11.835], [3.921, 11.445, 10.313], [0.329, 10.213, 8.34], [13.984, 2.395, 7.769], [11.55, 7.771, 3.704], [7.131, 10.552, 7.884], [1.688, 6.257, 6.93]]}}, "structure_relaxed_by_dft": {"cubic_cell_side_angstrom": 14.764, "positions_angstrom": {"Ge": [[11.347, 5.581, 13.197], [7.564, 6.356, 13.869], [13.976, 2.74, 11.582], [3.758, 8.818, 4.821], [7.2, 8.144, 2.863], [11.138, 7.996, 6.08], [7.346, 8.666, 6.228], [9.705, 14.118, 2.504], [3.749, 6.085, 1.412], [12.293, 0.902, 9.122], [2.035, 1.824, 9.189], [1.596, 8.016, 13.703], [5.93, 11.678, 12.172], [8.47, 2.273, 11.731], [4.757, 9.395, 8.691], [3.863, 12.547, 4.133], [4.347, 1.162, 5.022], [14.268, 13.937, 3.09], [4.515, 12.892, 0.606], [6.389, 14.11, 1.838], [3.752, 13.768, 8.384], [8.583, 8.864, 9.575], [5.48, 2.261, 7.742], [12.857, 9.051, 8.689], [10.336, 6.301, 2.013], [10.083, 1.956, 9.018]], "In": [[8.802, 13.879, 13.658], [14.124, 10.537, 1.382], [14.587, 5.065, 0.244], [12.351, 2.023, 2.956], [5.792, 5.075, 10.159], [2.492, 4.729, 12.275], [2.206, 1.979, 2.106], [11.052, 0.078, 6.027]], "Se": [[8.35, 0.626, 9.989], [9.864, 3.793, 10.546], [4.594, 1.128, 9.652], [8.245, 1.261, 2.384], [8.477, 12.528, 1.145], [13.425, 0.688, 4.985], [12.822, 3.492, 13.592], [9.702, 1.495, 13.603], [6.357, 0.674, 6.186], [1.11, 9.868, 12.347], [6.159, 12.942, 3.974], [2.801, 11.996, 2.084], [0.327, 6.281, 12.582], [3.67, 10.949, 5.91], [4.738, 1.708, 2.753], [5.076, 10.807, 14.22], [2.586, 14.319, 5.117], [1.509, 14.18, 9.183], [12.042, 13.574, 8.108], [2.342, 4.053, 0.289], [9.831, 13.06, 4.584], [3.556, 2.921, 6.427], [9.406, 4.692, 14.18], [3.221, 5.041, 9.787], [12.825, 6.987, 7.494], [9.827, 2.306, 6.712], [6.932, 4.068, 8.066], [1.511, 2.236, 11.89], [13.07, 0.557, 11.338], [10.805, 6.807, 11.17], [8.184, 9.748, 4.313]], "Te": [[9.894, 3.117, 3.396], [0.912, 0.254, 0.341], [13.815, 4.461, 2.976], [1.314, 3.573, 4.23], [1.3, 7.862, 4.958], [14.032, 11.471, 3.988], [11.643, 10.693, 0.013], [10.028, 12.468, 11.529], [13.513, 4.428, 9.674], [3.418, 14.723, 13.793], [6.311, 4.874, 1.11], [8.707, 8.313, 0.767], [4.791, 8.992, 2.39], [4.048, 7.042, 13.617], [6.253, 14.207, 12.516], [12.862, 12.239, 12.845], [12.43, 7.087, 0.238], [7.411, 5.641, 3.568], [5.162, 7.215, 6.334], [6.187, 3.431, 12.427], [6.166, 7.9, 10.62], [1.017, 8.156, 1.455], [0.808, 11.891, 13.972], [8.973, 6.669, 6.761], [12.002, 14.524, 1.281], [12.233, 8.919, 11.28], [11.114, 10.345, 7.194], [1.709, 7.942, 9.315], [8.307, 10.308, 11.966], [4.09, 11.552, 10.372], [0.426, 10.17, 8.356], [13.947, 2.485, 7.759], [11.837, 8.079, 3.612], [7.207, 10.623, 7.976], [1.922, 6.224, 7.021]]}}, "run_times": ["melt and quench on a learned NEP in LAMMPS, and an anneal on PET-MAD-S 1.6, 6 runs (100 atoms): 1,292 to 1,519 s each on 4 vCPUs (AMD EPYC).", "r²SCAN+rVV10 relaxation in VASP, 6 runs (100 atoms): 858 to 1,656 s each on 16 vCPUs (AMD EPYC, Intel Xeon).", "r²SCAN response to a field in VASP, 4 runs (100 atoms): 1,542 to 2,868 s each on 16 vCPUs (AMD EPYC, Intel Xeon).", "r²SCAN+rVV10 force constants in VASP, 4 runs (100 atoms): 550 to 994 s each on 16 vCPUs (AMD EPYC).", "r²SCAN+rVV10 elastic constants in VASP, 6 runs (100 atoms): 864 to 1,464 s each on 16 vCPUs (AMD EPYC, Intel Xeon).", "HSE06 levels in VASP, 4 runs (100 atoms): 212 to 399 s each on 16 vCPUs (AMD EPYC).", "r²SCAN optical spectrum in VASP, 4 runs (100 atoms): 429 to 762 s each on 16 vCPUs (AMD EPYC, Intel Xeon)."]}